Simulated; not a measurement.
{"formula": "Tl2SbBr5", "space_group": "C2", "property": "orbital make-up of the electronic states", "method": {"name": "r²SCAN+rVV10, with Löwdin's projections of the states", "program": "our DFT code", "known_error": "In our tests on 61 crystals, our DFT code and VASP agreed within 0.05 eV on a centre and 1 point on a share nine times in ten, but another choice of orbitals often changes a share by 10 to 60% of itself, and typically moves a centre by 0.1 eV, or by 0.3 for an early metal's d and 0.7 for a metal's p."}, "notes": ["Our DFT code projects the states on free atoms' orbitals, made orthogonal by Löwdin's method, and our own script averages over energy, so counts and shares are approximate.", "A shell's centre is the mean energy of the middle 80% of its filled states, over all its element's atoms, and its marks are the means around their 10% and 90% points. Its count includes its share of the bonds, so a formally empty shell has one too.", "Energies are from the valence-band top, and states are counted down to −17 eV. A shell may have gaps between its marks, so its centre is a mean and needn't be a level. Weight in a distant band can pull a mark far out, and the centre too.", "The shares of the highest filled and the lowest empty state are means over any states that are degenerate with them. Those within 0.3 eV can differ, since a flatter band nearby can outweigh that state.", "The rest of the states lies in shells that aren't named, such as most elements' outer s, or in no orbital, as between the atoms.", "These states are calculated without spin–orbit coupling, which would split Br 4p, Sb 5p and Tl 6p.", "The remaining notes are on the crystal's structure and ground state.", "Without spin–orbit coupling, the gap in r²SCAN+rVV10 of a halide of Tl or Pb is typically about 10% too narrow."], "caution": "The crystal's structure or ground state is in some doubt; see the notes after the results.", "structure": {"cell": {"a": 12.837, "b": 5.915, "c": 9.312, "beta": 117.64}, "sites": [["Tl", "4c", 0.2157, 0, 0.7204], ["Sb", "2a", 0, -0.0041, 0], ["Br", "2a", 0, 0.4385, 0], ["Br", "4c", 0.0455, 0.9948, 0.3221], ["Br", "4c", 0.2433, 0.0004, 0.1153]], "relaxed_in": "r²SCAN+rVV10", "starting_structure": "a calculated one from the Alexandria database"}, "values": {"filled_shells": {"Tl 6s": {"electrons_per_atom": 2.0, "centre_eV": -3.74, "lower_mark_eV": -4.9, "upper_mark_eV": -0.7}, "Tl 6p": {"electrons_per_atom": 0.8, "centre_eV": null, "lower_mark_eV": null, "upper_mark_eV": -1.2}, "Sb 5s": {"electrons_per_atom": 1.9, "centre_eV": -7.82, "lower_mark_eV": -11.8, "upper_mark_eV": -0.6}, "Sb 5p": {"electrons_per_atom": 2.2, "centre_eV": null, "lower_mark_eV": null, "upper_mark_eV": -2.3}, "Br 4p": {"electrons_per_atom": 5.3, "centre_eV": -2.0, "lower_mark_eV": -4.2, "upper_mark_eV": -0.8}}, "shares_within_0.3_eV_of_the_valence_band_top_percent": {"Br 4p": 72, "Sb 5s": 13, "Tl 6s": 9, "Sb 5p": 4, "Tl 6p": 1, "the rest": 1}, "shares_within_0.3_eV_of_the_conduction_band_bottom_percent": {"Sb 5p": 61, "Br 4p": 24, "Sb 5s": 3, "Tl 6p": 2, "the rest": 9}, "shares_of_the_highest_filled_state_percent": {"Br 4p": 74, "Sb 5s": 14, "Tl 6s": 8, "Sb 5p": 3, "Tl 6p": 1, "the rest": 1}, "shares_of_the_lowest_empty_state_percent": {"Sb 5p": 62, "Br 4p": 23, "Sb 5s": 3, "Tl 6p": 3, "the rest": 9}}, "ground_state": {"method": "r²SCAN+rVV10", "program": "our DFT code", "energy_above_hull_meV_per_atom": 78, "magnetic_order": "none"}, "notes_on_the_results": {"notes": ["Part of Tl 6p lies far down, among the s bands, which pull its lower mark down to −14.5 eV, and can pull its centre too, which comes out at −4.30 eV, so neither is given as a value.", "Part of Sb 5p lies far down, among the s bands, which pull its lower mark down to −12.5 eV, and can pull its centre too, which comes out at −4.49 eV, so neither is given as a value.", "The remaining notes are on the crystal's structure and ground state.", "The crystal lies 78 meV per atom above another structure of this formula, one built by analogy with a form of Tl₂PuBr₅, in space group Pnma."]}, "run_times": {"this_property": ["Our DFT code, r²SCAN+rVV10 single point with density of states (8 atoms, 5×5×5 k-mesh, 11×11×11 k-mesh for the density of states): 45 s on 16 vCPUs (AMD EPYC)."]}}